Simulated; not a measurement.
{"formula": "(NH4)2NaCrF6", "space_group": "Fm-3m", "property": "electric field gradients and quadrupole couplings", "method": {"name": "r²SCAN+U (U = 1 eV on Cr)", "program": "dft", "known_error": "In our tests on 74 crystals, none a known magnet or with a U, 83 quadrupole couplings lay typically 10% from the measured ones, but small ones can be far off, and in four salts with nearly degenerate d orbitals Fe's Mössbauer splittings were mostly 1.6 to 3 times too large."}, "notes": ["The gradients are for atoms at rest. Vzz is the tensor's principal value of largest size. A coupling is the size of eQVzz/h, for the isotope's tabulated quadrupole moment Q (Stone, IAEA, INDC(NDS)-0833, 2021).", "The gradients are those of the magnetic state, whose order, uneven filling of the orbitals or slight distortion can give a site a gradient or an asymmetry that the structure's symmetry forbids. Where it makes a site's atoms differ, the largest is given. An NQR line leaves out the hyperfine field of that order, which would split it.", "Our tests had no ²H, and no ¹⁴N in a molecule. Where water or a CH₃, NH₃ or NH₄ group turns, a measured coupling is an average, and can be far smaller.", "The remaining notes are on the crystal's structure and ground state.", "In our tests on five chlorides and bromides, the gap in r²SCAN with a U was up to 1.5 eV too narrow. We have tested no fluoride, whose gap may be several eV too narrow.", "r²SCAN+U can choose the wrong magnetic order, or give one to a crystal that really has none."], "caution": "The crystal's structure or ground state is in some doubt; see the notes after the results.", "values": {"sites": {"Na": {"Vzz_1e21_V_per_m2": 0.0}, "Cr": {"Vzz_1e21_V_per_m2": 0.0}, "N": {"Vzz_1e21_V_per_m2": 0.0}, "H": {"Vzz_1e21_V_per_m2": 3.24, "asymmetry": 0.0, "Vzz_axis": "along ⟨111⟩ (towards a neighbouring N)", "isotope": "2H", "quadrupole_coupling_size_MHz": 0.224, "highest_NQR_line_MHz": 0.168}, "F": {"Vzz_1e21_V_per_m2": 7.69, "asymmetry": 0.0}}}, "structure": {"cell": {"a": 8.476}, "sites": [["Na", "4a", 0, 0, 0], ["Cr", "4b", 0.5, 0.5, 0.5], ["N", "8c", 0.25, 0.25, 0.25], ["H", "32f", 0.3195, 0.3195, 0.3195], ["F", "24e", 0.2744, 0, 0]], "relaxed_in": "r²SCAN+U (U = 1 eV on Cr)", "starting_structure": "a calculated one from the Materials Project"}, "ground_state": {"method": "r²SCAN+U", "program": "dft", "energy_above_hull_meV_per_atom": 0, "magnetic_order": "ferromagnetic", "kind_of_order_is_decided_in_this_method": false}, "notes_on_the_results": {"notes": ["Among the atoms of H, Vzz lies along 4 different directions.", "The remaining notes are on the crystal's structure and ground state.", "The magnetic order is undecided, since the lowest states are too close to rank with confidence.", "The gap depends on the order: in r²SCAN+U and on the same k-points, another state, with opposed spins and no net moment, has a gap that is 0.07 eV wider."]}, "run_times": {"this_property": ["r²SCAN+U single point with electric field gradients (18 atoms, 432 k-points, spin-polarised): 14 s on 4 vCPUs (AMD EPYC)."]}}